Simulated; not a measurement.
{"title": "A matched pair for the selective deposition of HfO₂: Hf(NMe₂)₄, with BuSH as the inhibitor, on W(110) and on La₂O₃", "precursor": "Hf(NMe₂)₄ [tetrakis(dimethylamido)hafnium]", "inhibitor": "BuSH [butanethiol]", "co-reactant": "H₂O [water]", "series": ["Selective deposition: Hf(NMe₂)₄ [tetrakis(dimethylamido)hafnium], after BuSH [butanethiol], on two surfaces. The first is bare W(110), and the second is each member in turn"], "method": "Plane-wave PAW DFT, on periodic slabs. Learned potentials quenched any glass and proposed the poses and paths, and r²SCAN+rVV10 refined the lowest, so it gives the structures, bond lengths and charges. The other functionals' energies are single points on those structures, with hybrids only where the slab has a gap. A lower pose or path may exist, and only a few sorts of first reaction were searched. On a layer those were up to three sorts at what is left of the surface, and one attack on the inhibitor.", "known_errors": "Such calculations failed our test of whether they predict a measured selectivity. A kinetic rule, which we fixed beforehand, turned their energies into a call of growth on one surface, on the other, or with no selectivity. It was right for 22 of 50 published cases (44%), where always saying “no selectivity” is right for 25. Of the 25 selective cases it got 6 and had 3 backwards, and it called 9 of the other 25 selective. Where all the functionals agreed it was right for 19 of 38. On 24 further cases it got 11, as does that same guess. This tests the slabs, the energies and that rule together, and says nothing of any one energy's accuracy. The simpler comparisons of rates that are given here weren't tested themselves, and neither they nor the methods' agreement should be read as a forecast of whether or where a film grows. Each surface is one small, ideal patch, which is taken to stay as it is. A rate is that of the most reactive site that was found, however scarce, so a face with few such sites can seem as reactive as one with many. Steps, grain boundaries, dirt, later reactions, the precursor's decomposition in the gas and the growth of nuclei are left out, so a ratio of first steps' rates isn't a film's selectivity. This method's transition states missed our check against measurements: r²SCAN+rVV10 put 18 of 19, mostly of small molecules on silicon and metals, lower against the gas than experiments do, and was off by 0.38 eV on average (76% of their mean size, or 3.7 decades in a rate at 250 °C), and rev-vdW-DF2 by 0.30 eV (59%). A second check judged r²SCAN+rVV10's mean errors by pass marks that we fixed beforehand. Its measurements are mostly of small molecules, and its desorptions mostly of weakly bound ones, near 200 K. The 55 free-energy barriers to desorption from metals were 22% off, mostly too high, which passes, but is no better than guessing one value for all (rev-vdW-DF2 was 30% off, mostly too low, and misses). Without Au and Ag r²SCAN+rVV10's error is 32%, which would miss. The 31 on bare oxides and graphite were 18% off, which passes (rev-vdW-DF2 was 29% off, and misses). The 20 prefactors of desorption were 1.5 decades off, mostly too high, which only just passes, but is no better than guessing one value for all. The 16 free-energy barriers to a first reaction on metals were 26% off, mostly too low, which misses (rev-vdW-DF2 was 26% off, mostly too low, and misses). The 14 free-energy barriers to a layer's decomposition on metals were 51% off, mostly too high, which misses, and is no better than guessing one value for all (rev-vdW-DF2 was 50% off, and misses). The worst was four times too high, in a perfect layer that left its fragments no free site, and 3 more layers gave no value. The 10 chances that a precursor reacts at a collision were 4.2 decades off, too high in 8, which misses, and is no better than guessing one value for all (rev-vdW-DF2 was 4.0 decades off, too high in 8, and misses). About half of those references are our estimates from the dose that saturates a face, whereas the calculation is for its best site. The 12 chances that H₂ or CH₄ reacts at a collision with a metal were 1.6 decades off, too high in 12, which passes (rev-vdW-DF2 was 1.0 decades off, too high in 10, and passes). The 43 full layers' densities were 27% off, which misses. On metals the outcome was right for 42 of 43 molecules that react on heating, and 18 of 27 that leave whole, which misses. Another 5 of its slowest cases hadn't ended. No rate was checked for a precursor of Mo, Ru or Hf, on a native oxide, or for any precursor on a layer. The La₂O₃ slab isn't in its lowest form. The values here count from the slab as it was prepared, unless they say otherwise. We didn't test whether a state has taken a lower form.", "definitions": "Energies are electronic ones, in eV, with no zero-point term. A binding energy, a top and a reaction energy count from the surface and the molecule apart, and are negative where they lie lower. A reaction's top is its highest saddle, or what stands in for one, and its products may lie higher still. Its barrier is that top above the whole molecule's bound state, as it's given. No barrier was searched between that state and the gas or a path's start, so the desorption barrier is taken as the binding's size. A reaction's values are those of the site where its path was followed, and its product may lie lower at another. A table of the fastest reaction's rates takes each method's own fastest at each temperature. But on a layer each reaction's way in from the gas was followed too, and gives the top where it's the harder step. A layer's loss counts from the intact layer, with any co-reactant apart. It's that of one of the better-held molecules, so a weaker one may go sooner, and the last ones later. A method that has no value for it is given r²SCAN+rVV10's in the fates. Those and the uptakes are a freshly dosed layer's, before any co-reactant. A star marks what is bound to the surface, and ·H a molecule or ligand that has taken up a hydrogen.", "rates": {"about": "Rates are by transition-state theory, from each named method's energies on r²SCAN+rVV10's structures, with a value for each temperature. The spread is the range of the methods' logarithms. rev-vdW-DF2 and optB88-vdW are close kin, so their agreement shows little. Gases are ideal, with their translation, rigid rotation, symmetry number and spin. Calculated vibrations are r²SCAN+rVV10's harmonic ones, of the whole molecule and of the surface's light atoms that it engages. A small imaginary one counts as real, and any under 50 cm⁻¹ is raised to that. Estimated vibrations come from a rule of ours, which turns a gas's rigid motions into soft vibrations and is fitted to calculated ones, so their prefactors are only typical ones. On 919 calculated states, most of them outside that fit, it misses the free energy's thermal part by 12% on average (about 13-fold in a rate at 280 °C), and by far more with bulky ligands, so it's shifted to match a like calculated state where there is one. For a bulky precursor that is bonded or reacting on an insulator's layer, that shift instead comes from fits of ours to how tightly its structure is held, made on about 4,000 calculated states. With each face left out in turn, they miss those states' thermal part by 5% on average (about threefold in a rate at 250 °C). They're less sure in the most crowded states, and at a top that is no saddle. On a conductor's layer the same fits are used, and are less sure, since they were made on insulators. They're corrected there by half of their mean miss on the clean face, for that precursor or else for others. Every site is taken to cover 0.2 nm², to match the calculated one, to ignore its neighbours and to trap each molecule that strikes it while it's empty. Desorption follows from that by detailed balance. “At once” marks a constant over kT/h, about 10¹³ s⁻¹, where this theory fails and no spread is given. A reaction's rate is how fast an unreacted site is converted for good, if that were its only reaction. A product can fall back until its by-product leaves, or until a further step uses it up, which is assumed to take a second. Only the time that a site spends unreacted is counted, so a rate can exceed that step's. A reaction with no barrier, whose product lies below the bound molecule, is taken straight from the gas, with no wait as that molecule, so its rate is an upper limit. A layer's group that leaves as a molecule counts as lost only once it's in the gas. An H atom that splits off an arriving molecule on a metal is assumed not to return. The rate includes the wait for a molecule, so it can't exceed the collisions, and methods that all reach that limit may still differ on the barrier. Tunnelling, other conformers and a weakly bound molecule's free gliding are left out, so the spread isn't the whole error. These are single steps on an ideal face, and not rates of growth.", "celsius": [150, 250, 350], "pressures_Pa": {"precursor": 10, "inhibitor": 100, "co-reactant": 100}}, "surfaces": {"W(110)": {"is": "bare W(110)", "work_function_eV": {"r²SCAN+rVV10": 4.99}}, "La₂O₃": {"is": "hydroxylated hexagonal La₂O₃(0001), with 10.0 OH per nm²", "note": "The ending has many forms. This is the lowest that a search found in this cell, and an adsorbate may bring about a lower one.", "slab's_band_edges_from_the_vacuum_eV": {"r²SCAN+rVV10": {"highest_filled": -4.61, "lowest_empty": -0.85}, "HSE06-D3(BJ)": {"highest_filled": -5.22, "lowest_empty": -0.83}}}}, "precursor_on_the_clean_surfaces": {"W(110)": {"cell": "1.13 nm², 64 atoms before the gas, 3×3 k-points and 510 eV", "whole_molecule": {"held_by": "3 bonds between its Hf and the face's W and 3 bonds between its N and the face's W", "shortest_distances_Å": {"its Hf to the face's W": 2.97, "its N to the face's W": 2.3}, "its_most_stretched_bond": "Hf–N, by 7%", "bader_charge_of_the_bound_molecule_e": -0.37, "binding_energy_eV": {"r²SCAN+rVV10": -4.02, "rev-vdW-DF2": -3.41, "optB88-vdW": -3.36, "spread": "0.66 eV (16%)"}, "vibrations": "calculated", "desorption": {"log10_prefactor_per_second_at_250_C": 23.8, "log10_rate_constant_per_second": {"r²SCAN+rVV10": [-23.7, -14.6, -8.5], "rev-vdW-DF2": [-16.6, -8.8, -3.6], "optB88-vdW": [-15.9, -8.3, -3.2], "spread": [7.8, 6.3]}}}, "fastest_reaction_by_r²SCAN+rVV10_at_250_C": {"equation": "Hf(NMe₂)₄ → C₈H₂₃HfN₄* + H*, by C–H scission", "sort": "scission of one of its C–H bonds", "lengths_at_its_top_Å": {"C–H, parting": 1.48}, "bader_charge_of_the_gas's_atoms_at_its_end_e": -1.24, "reaction_energy_eV": {"r²SCAN+rVV10": -4.89, "rev-vdW-DF2": -4.13, "optB88-vdW": -3.96, "spread": "0.93 eV (19%)"}, "vibrations": "calculated", "log10_prefactor_per_second_at_250_C": 13.2}, "other_reactions": [{"equation": "Hf(NMe₂)₄ → Hf(NMe₂)₃* + NMe₂*", "doubts": ["Some of these results are doubtful; see the notes after them."], "r²SCAN+rVV10": {"reaction_energy_eV": -4.24}, "notes_on_the_results": {"doubts": ["At 250 °C its product mostly falls back.", "One of its bonds parts where no saddle was located, so its saddle is that of another stage."]}}]}, "La₂O₃": {"cell": "1.20 nm², 108 atoms before the gas, 1×1 k-points and 540 eV", "doubts": ["Some of these results are doubtful; see the notes after them."], "whole_molecule": {"held_by": "2 bonds between its Hf and the face's O, 2 bonds between its N and the face's La and 1 hydrogen bond between its N and the face's H", "shortest_distances_Å": {"its Hf to the face's O": 2.21, "its N to the face's La": 2.83, "its N to the face's H": 1.92}, "its_most_stretched_bond": "Hf–N, by 11%", "bader_charge_of_the_bound_molecule_e": -0.08, "binding_energy_eV": {"r²SCAN+rVV10": -2.03, "rev-vdW-DF2": -1.44, "optB88-vdW": -1.82, "HSE06-D3(BJ)": -2.25, "ωB97M-V": -2.15, "spread": "0.81 eV (40%)"}, "vibrations": "calculated"}, "fastest_reaction_by_r²SCAN+rVV10_at_250_C": {"equation": "O–H* + Hf(NMe₂)₄ → O–Hf(NMe₂)₃* + HNMe₂", "sort": "exchange of its NMe₂ with the face's O–H", "lengths_at_its_top_Å": {"O–H, parting": 1.14, "H–N, forming": 1.38, "Hf–O, forming": 2.18}, "vibrations": "calculated", "log10_prefactor_per_second_at_250_C": 12.9, "notes_on_the_results": {"doubts": ["A path with a saddle 0.21 eV lower was passed over, for its poorer product or its other stages."]}}, "other_reactions": [{"equation": "Hf(NMe₂)₄ → Hf(NMe₂)₃* + NMe₂*", "doubts": ["Some of these results are doubtful; see the notes after them."], "r²SCAN+rVV10": {"reaction_energy_eV": -1.78}, "notes_on_the_results": {"doubts": ["At 250 °C its product mostly falls back.", "Another proposed path, which might be lower, came to nothing in DFT.", "A path with a saddle 0.29 eV lower was passed over, for its poorer product or its other stages.", "Its reaction energy is that of a lower form of the product, to which no way was calculated."]}}], "notes_on_the_results": {"doubts": ["The face has rearranged under the bound molecule, in that 1 of its La–O bonds parted. The binding includes that, and no barrier to it was searched for."]}}}, "inhibitor_on_the_clean_surfaces": {"W(110)": {"cell": "1.13 nm², 64 atoms before the gas, 3×3 k-points and 510 eV", "whole_molecule": {"held_by": "2 bonds between its S and the face's W", "shortest_distances_Å": {"its S to the face's W": 2.42}, "bader_charge_of_the_bound_molecule_e": -0.22, "binding_energy_eV": {"r²SCAN+rVV10": -2.16, "rev-vdW-DF2": -1.87, "optB88-vdW": -1.83, "spread": "0.33 eV (15%)"}, "vibrations": "calculated", "desorption": {"log10_prefactor_per_second_at_250_C": 18.3, "log10_rate_constant_per_second": {"r²SCAN+rVV10": [-6.5, -1.8, 1.4], "rev-vdW-DF2": [-3.0, 1.1, 3.8], "optB88-vdW": [-2.5, 1.5, 4.2], "spread": [4.0, 3.3, 2.8]}}}, "fastest_reaction_by_r²SCAN+rVV10_at_250_C": {"equation": "BuSH → SBu* + H*, by S–H scission", "doubts": ["Some of these results are doubtful; see the notes after them."], "sort": "scission of its S–H bond", "bader_charge_of_the_gas's_atoms_at_its_end_e": -1.09, "reaction_energy_eV": {"r²SCAN+rVV10": -3.86, "rev-vdW-DF2": -3.41, "optB88-vdW": -3.32, "spread": "0.54 eV (14%)"}, "vibrations": "calculated", "notes_on_the_results": {"doubts": ["No barrier was found on the path to its product, so its rate is an upper limit."]}}, "other_reactions": [{"equation": "BuSH → C₄H₉* + S* + H*, in which further bonds part too", "doubts": ["Some of these results are doubtful; see the notes after them."], "r²SCAN+rVV10": {"reaction_energy_eV": -5.55}, "notes_on_the_results": {"doubts": ["Bonds other than its own changed too, and the energies include that.", "A path with a saddle 0.62 eV lower was passed over, for its poorer product or its other stages.", "Its reaction energy is that of a lower form of the product, to which no way was calculated."]}}]}, "La₂O₃": {"cell": "1.20 nm², 108 atoms before the gas, 1×1 k-points and 540 eV", "doubts": ["Some of these results are doubtful; see the notes after them."], "whole_molecule": {"held_by": "1 hydrogen bond between its H and the face's O and 1 hydrogen bond between its S and the face's H", "shortest_distances_Å": {"its H to the face's O": 1.67, "its S to the face's H": 2.34}, "its_most_stretched_bond": "S–H, by 5%", "bader_charge_of_the_bound_molecule_e": -0.06, "binding_energy_eV": {"r²SCAN+rVV10": -0.82, "rev-vdW-DF2": -0.68, "optB88-vdW": -0.86, "HSE06-D3(BJ)": -0.98, "ωB97M-V": -0.74, "spread": "0.30 eV (37%)"}, "vibrations": "calculated", "desorption": {"log10_prefactor_per_second_at_250_C": 17.6, "log10_rate_constant_per_second": {"r²SCAN+rVV10": [8.7, 10.5, 11.6], "rev-vdW-DF2": [10.3, 11.7, 12.7], "optB88-vdW": [8.3, 10.1, 11.3], "HSE06-D3(BJ)": [6.8, 8.9, 10.2], "ωB97M-V": [9.7, 11.2, 12.2], "spread": [3.5, 2.8, 2.5]}}}, "fastest_reaction_by_r²SCAN+rVV10_at_250_C": {"equation": "OH* + BuSH → SBu* + H₂O", "doubts": ["Some of these results are doubtful; see the notes after them."], "sort": "condensation of its S–H with the face's O–H group", "desorption_barrier_of_the_by_product_eV": {"r²SCAN+rVV10": 0.81, "rev-vdW-DF2": 0.73, "optB88-vdW": 0.79, "HSE06-D3(BJ)": 0.71, "ωB97M-V": 0.71, "spread": "0.10 eV (12%)"}, "vibrations": "calculated", "notes_on_the_results": {"doubts": ["No barrier was found on the path to its product, so its rate is an upper limit."]}}, "other_reactions": [{"equation": "BuSH → SBu* + H*, by S–H scission", "r²SCAN+rVV10": {"reaction_energy_eV": -1.28}, "notes_on_the_results": {"doubts": ["No barrier was found.", "At 250 °C its product mostly falls back."]}}], "notes_on_the_results": {"doubts": ["The face has rearranged under the bound molecule, in that 1 of its La–O bonds parted. The binding includes that, and no barrier to it was searched for."]}}}, "inhibitor_layers": {"W(110)": {"form": "a layer of C₄H₉S from BuSH, held by S–W bonds (BuSH → C₄H₉S* + ½ H₂)", "molecules_in_the_cell": 9, "molecules_per_nm2": 6.1, "height_Å": 8.1, "bonds_to_the_face": {"S–W": {"for_each_molecule": 2.9, "mean_Å": 2.48}}, "share_of_the_face_hidden_from_above": 0.99, "widest_opening_from_above_Å": 0.4, "widest_opening_with_one_missing_Å": 3.0, "energy_of_adding_the_first_eV": {"r²SCAN+rVV10": -2.84, "rev-vdW-DF2": -2.58, "optB88-vdW": -2.56, "spread": "0.28 eV (10%)"}, "loss_by_heat": {"equation": "C₄H₉S* → C₄H₉* + S*", "doubts": ["Some of these results are doubtful; see the notes after them."], "vibrations": "calculated and estimated", "notes_on_the_results": {"doubts": ["By r²SCAN+rVV10 at 250 °C its product mostly falls back, so its rate of crossing is an upper limit on its decomposing by this path.", "In C₄H₉S* → C₄H₉* + S* nothing was followed to the gas. Its products were reached by no joined path, and may still lie far above their lowest places. So the molecule may decompose nearly as fast as it crosses that top.", "Its reaction energy is that of a lower form of the product, to which no way was calculated.", "The layer is crowded, in that its weakest molecule gains 0.6 eV less than a lone one in r²SCAN+rVV10. Any one molecule's loss can relieve that, so a fast loss may only thin the layer."]}}, "loss_by_H₂O": {"equation": "C₄H₉S* + H₂O → BuSH + OH*", "doubts": ["Some of these results are doubtful; see the notes after them."], "note": "In r²SCAN+rVV10 its top is crossed far faster than this, and the rate is set by the escape of what leaves.", "vibrations": "calculated", "notes_on_the_results": {"doubts": ["This is of H₂O's binding. The face has rearranged under the bound molecule, in that 1 of its W–S bonds parted. The binding includes that, and no barrier to it was searched for.", "The layer is crowded, in that its weakest molecule gains 0.6 eV less than a lone one in r²SCAN+rVV10. Any one molecule's loss can relieve that, so a fast loss may only thin the layer."]}}}, "La₂O₃": {"form": "a layer of C₄H₉S from BuSH, held by S–La bonds, in place of some of the face's OH (BuSH + OH* → C₄H₉S* + H₂O)", "molecules_in_the_cell": 7, "molecules_per_nm2": 5.8, "height_Å": 6.4, "bonds_to_the_face": {"S–La": {"for_each_molecule": 3.0, "mean_Å": 3.07}}, "share_of_the_face_hidden_from_above": 0.98, "widest_opening_from_above_Å": 0.8, "widest_opening_with_one_missing_Å": 2.3, "face's_protons_left_in_the_cell": {"O–H": 5}, "energy_of_adding_the_first_eV": {"r²SCAN+rVV10": -0.5, "rev-vdW-DF2": -0.37, "optB88-vdW": -0.43, "HSE06-D3(BJ)": -0.83, "ωB97M-V": -0.54, "spread": "0.46 eV (92%)"}, "loss_by_heat": {"equation": "C₄H₉S* + H* → BuSH", "doubts": ["Some of these results are doubtful; see the notes after them."], "reaction_energy_with_the_by_product_in_the_gas_eV": {"r²SCAN+rVV10": 1.58, "rev-vdW-DF2": 1.28, "optB88-vdW": 1.51, "HSE06-D3(BJ)": 1.79, "ωB97M-V": 1.87, "spread": "0.59 eV (37%)"}, "vibrations": "calculated", "notes_on_the_results": {"doubts": ["The layer is crowded, in that its weakest molecule gains 0.5 eV less than a lone one in r²SCAN+rVV10. Any one molecule's loss can relieve that, so a fast loss may only thin the layer."]}}}}, "precursor_on_a_full_layer": {"W(110)": {"note": "These take the layer as given, though r²SCAN+rVV10 doesn't show it to stay at 150 or 250 or 350 °C.", "cell": "1.48 nm², with 210 atoms in the slab and its layer, 2×2 k-points and a cutoff of 510 eV", "whole_molecule": {"held_by": "no bond or hydrogen bond, going by distances", "shortest_distances_Å": {"its H to an inhibitor's H": 2.23}, "height_of_its_Hf_above_the_undisturbed_layer's_highest_heavy_atom_Å": 4.3, "bader_charge_of_the_bound_molecule_e": 0.01, "binding_energy_eV": {"r²SCAN+rVV10": -0.49, "rev-vdW-DF2": -0.42, "optB88-vdW": -0.67, "spread": "0.25 eV (51%)"}, "vibrations": "estimated", "desorption": {"log10_rate_constant_per_second": {"r²SCAN+rVV10": ["at once", "at once", "at once"], "rev-vdW-DF2": ["at once", "at once", "at once"], "optB88-vdW": [12.4, "at once", "at once"]}}}}, "La₂O₃": {"note": "These take the layer as given, though r²SCAN+rVV10 doesn't show it to stay at 150 or 250 or 350 °C.", "cell": "1.20 nm², with 192 atoms in the slab and its layer, 1×1 k-points and a cutoff of 540 eV", "not_searched": ["The clean face's reaction Hf(NMe₂)₄ → Hf(NMe₂)₃* + NMe₂* wasn't searched here."], "whole_molecule": {"held_by": "no bond or hydrogen bond, going by distances", "shortest_distances_Å": {"its N to an inhibitor's H": 2.54}, "height_of_its_Hf_above_the_undisturbed_layer's_highest_heavy_atom_Å": 3.3, "bader_charge_of_the_bound_molecule_e": 0.01, "binding_energy_eV": {"r²SCAN+rVV10": -0.63, "rev-vdW-DF2": -0.54, "optB88-vdW": -0.86, "HSE06-D3(BJ)": -0.61, "ωB97M-V": -0.7, "spread": "0.32 eV (51%)"}, "vibrations": "estimated", "desorption": {"log10_rate_constant_per_second": {"r²SCAN+rVV10": [12.9, "at once", "at once"], "rev-vdW-DF2": ["at once", "at once", "at once"], "optB88-vdW": [10.2, 11.9, 13.1], "HSE06-D3(BJ)": ["at once", "at once", "at once"], "ωB97M-V": [12.1, "at once", "at once"]}}}}}, "precursor_on_a_layer_with_one_molecule_missing": {"W(110)": {"note": "These take the layer as given, though r²SCAN+rVV10 doesn't show it to stay at 150 or 250 or 350 °C.", "cell": "1.48 nm², with 196 atoms in the slab and its layer, 2×2 k-points and a cutoff of 510 eV", "whole_molecule": {"held_by": "no bond or hydrogen bond, going by distances", "shortest_distances_Å": {"its N to an inhibitor's H": 2.6}, "height_of_its_Hf_above_the_undisturbed_layer's_highest_heavy_atom_Å": 3.1, "bader_charge_of_the_bound_molecule_e": 0.01, "binding_energy_eV": {"r²SCAN+rVV10": -0.66, "rev-vdW-DF2": -0.57, "optB88-vdW": -0.87, "spread": "0.30 eV (45%)"}, "vibrations": "estimated", "desorption": {"log10_rate_constant_per_second": {"r²SCAN+rVV10": [12.6, "at once", "at once"], "rev-vdW-DF2": ["at once", "at once", "at once"], "optB88-vdW": [10.1, 11.8, 13.0]}}}, "fastest_reaction_by_r²SCAN+rVV10_at_250_C": {"equation": "Hf(NMe₂)₄ → C₈H₂₃HfN₄* + H*, by C–H scission", "doubts": ["Its way in between the inhibitors wasn't followed all the way from the gas, and may have a higher point.", "Some of these results are doubtful; see the notes after them."], "sort": "scission of one of its C–H bonds", "lengths_at_its_top_Å": {"C–H, parting": 1.94}, "reaction_energy_eV": {"r²SCAN+rVV10": 0.34, "rev-vdW-DF2": 0.52, "optB88-vdW": 0.22, "spread": "0.30 eV (88%)"}, "vibrations": "estimated", "log10_prefactor_per_second_at_250_C": 8.5, "notes_on_the_results": {"doubts": ["Its saddle wasn't followed down to the reactants and the products.", "Its product has a HfC₈H₂₃N₄ with no bond to the face or the layer. Whether that would stay wasn't calculated.", "The search met a form of the layer that lies 0.20 eV below the one that it was given, and its energies count from that."]}}, "notes_on_the_results": {"doubts": ["The search met a form of the layer that lies 0.20 eV below the one that it was given, and its energies count from that."]}}, "La₂O₃": {"note": "These take the layer as given, though r²SCAN+rVV10 doesn't show it to stay at 150 or 250 or 350 °C.", "cell": "1.20 nm², with 180 atoms in the slab and its layer, 1×1 k-points and a cutoff of 540 eV", "not_searched": ["The clean face's reaction Hf(NMe₂)₄ → Hf(NMe₂)₃* + NMe₂* wasn't searched here."], "whole_molecule": {"held_by": "no bond or hydrogen bond, going by distances", "shortest_distances_Å": {"its H to an inhibitor's H": 2.1}, "height_of_its_Hf_above_the_undisturbed_layer's_highest_heavy_atom_Å": 2.0, "bader_charge_of_the_bound_molecule_e": 0.02, "binding_energy_eV": {"r²SCAN+rVV10": -0.74, "rev-vdW-DF2": -0.62, "optB88-vdW": -1.01, "HSE06-D3(BJ)": -0.74, "ωB97M-V": -0.89, "spread": "0.39 eV (53%)"}, "vibrations": "estimated", "desorption": {"log10_rate_constant_per_second": {"r²SCAN+rVV10": [11.6, "at once", "at once"], "rev-vdW-DF2": ["at once", "at once", "at once"], "optB88-vdW": [8.4, 10.5, 11.8], "HSE06-D3(BJ)": [11.6, 13.0, "at once"], "ωB97M-V": [9.9, 11.7, 12.8]}}}}}, "comparison": {"about": "These are calculated steps on ideal slabs, and no forecast of whether or where a film grows, even where the methods agree. A rule that we built on such steps called 22 of 50 published cases of selective deposition rightly (44%), where always saying “no selectivity” gets 25. What follows comes from the same states as the rates above. The precursor's uptake is how often an empty site gains it for at least a second. Where the bound molecule stays that long, every collision is assumed to count, less any that a calculated saddle before that state turns back. Otherwise it's the collisions times the chance of its likeliest reaction that leaves its central atom there. It has a range where a product can fall back or carry that atom off, or where the whole molecule, if it ignored its neighbours, would fill most sites but leaves within a second, as the further step that uses that state up takes a second or no time. Where r²SCAN+rVV10 has a by-product leave within that second, its calculated exit is the further step, and gives no range. By our own criterion the inhibitor stays where a lone molecule takes the layer's form within 100 s at 100 Pa, and then can't return to the gas within a second. A form that loses an H to a metal, or an acidic one to a bare metallic nitride's N or a metal's adsorbed O (whose hop to the metal is assumed), stays instead unless it's over 0.2 eV uphill in free energy, with that H adsorbed or gone as H₂ at 0.1 Pa, and always where we lack the H's energy. The layer is then taken to be complete, unless heat removes one of its molecules, or takes one over the top of a scission on a metal (other than a β hydrogen's), within a second, which may only thin it, and the precursor then has no rate. Nor has it where a form that wouldn't last crosses such a top, or loses one of two fragments other than H, sooner than it returns to the gas. Otherwise, where no form stays the surface is taken to be clean, though a few molecules may still break there, and where only another form does, whose layer wasn't calculated, the precursor has no rate. A layer is full by our own cut-off on what a further molecule gains, and a missing molecule's site is as it was before the inhibitor came. Further bonds, cross-links and reactions of a molecule's leftover ligands are left out, and only a few sorts of loss were searched. A form that has given off a by-product is assumed not to return, though on a hydroxylated oxide it might, by taking a neighbouring OH's proton.", "the_inhibitor's_fate": {"W(110)": {"r²SCAN+rVV10": ["thins or decomposes", "thins or decomposes", "thins or decomposes"], "rev-vdW-DF2": ["thins or decomposes", "thins or decomposes", "thins or decomposes"], "optB88-vdW": ["thins or decomposes", "thins or decomposes", "thins or decomposes"]}, "La₂O₃": {"r²SCAN+rVV10": ["thins or decomposes", "thins or decomposes", "thins or decomposes"], "rev-vdW-DF2": ["thins or decomposes", "thins or decomposes", "thins or decomposes"], "optB88-vdW": ["thins or decomposes", "thins or decomposes", "thins or decomposes"], "HSE06-D3(BJ)": ["stays", "thins or decomposes", "thins or decomposes"], "ωB97M-V": ["stays", "thins or decomposes", "thins or decomposes"]}}, "log10_of_the_precursor's_uptake_on_W(110)_over_that_on_La₂O₃": {"without the inhibitor": {"r²SCAN+rVV10": [0.0, 0.0, 0.0], "rev-vdW-DF2": [0.0, 0.1, 1.4], "optB88-vdW": [0.0, 0.0, 0.0], "spread": [0.0, 0.1, 1.4]}}, "at_250_C": {"without the inhibitor": "By r²SCAN+rVV10, on W(110) the precursor binds by 4.0 eV and stays, and is assumed to be taken up at every collision, which is an upper limit, as any barrier on its way in is left out. On La₂O₃ the precursor is taken up by reacting (O–H* + Hf(NMe₂)₄ → O–Hf(NMe₂)₃* + HNMe₂), at about 10^4 s⁻¹. Its calculated uptake is within tenfold on the two by all 3 methods. It's over 1 s⁻¹ on both by all 3 methods."}}, "run_times": {"about": "Measured hours of all the calculations that this pair draws on, most of which other records share. A card is a GPU.", "programs": ["dft", "dft", "PET-MAD-S 1.6.0", "dft-python", "simple-dftd3 1.7"], "r²SCAN+rVV10": {"core_hours": 2046.65}, "rev-vdW-DF2": {"core_hours": 251.56}, "optB88-vdW": {"core_hours": 279.47}, "HSE06-D3(BJ)": {"core_hours": 111.42, "card_hours": 0.01}, "ωB97M-V": {"core_hours": 355.18, "card_hours": 0.01}, "searches, and other runs": {"core_hours": 868.24, "card_hours": 0.33}}}